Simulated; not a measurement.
{"material": "amorphous Al₂Si₂O₇ on Si", "family": "amorphous insulators on silicon, germanium and other cubic channels", "design": {"channel": "Si", "host": "Si", "guest": "Al", "share": 0.5, "nitrogen": 0}, "what": "band alignment of amorphous Al₂Si₂O₇ and Si(001), as the mean of 10 stacks", "method": "A stack is periodic, with two abrupt interfaces on Si(001), and has no native oxide, interlayer, hydrogen or fixed charge. The insulator has just enough extra anions to take the electrons of the faces' cut bonds. The insulator was melted and quenched between the faces by the learned potential PET-MAD, with every mass set to 25 u, under restraints that keep the channel whole, its back bonds free of anions, the anions apart and the film unpolarised. Then r²SCAN relaxed it for up to about eight steps at one k-point, with the channel's inner planes held, and lined up the two sides by the potentials at their atoms. The insulator's edges are medians over 6 cells of the glass alone, which PET-MAD quenched and r²SCAN relaxed. They are from PBE0 with 1/ε∞ of exact exchange, in one snapshot of PET-MAD's zero-point and 300 K vibrations. The channel's edges are HSE06's at r²SCAN's lattice, with the valence edge raised as spin–orbit coupling raises r²SCAN's. The code is our DFT code, but for the channel's lattice and spin–orbit shift and the glass's ε∞, which are VASP's. The optical permittivity is from r²SCAN in VASP.", "check_against_measurements": {"summary": "This method failed its check, against internal photoemission from one group on 12 channels and photoemission from seven groups on silicon. Between channels, a change in the insulator's conduction edge over the channel's valence edge was 0.68 eV off (root mean square), where 0.5 was allowed and predicting no change gives 0.70. A change of insulator was 0.69 eV off for electrons, against 0.64, and 0.87 for holes, against 0.92. Without silica, both were about twice as far off as predicting no change. Against internal photoemission, the conduction edges of insulators other than silica lay 0.5 eV too low on silicon, on average, and 0.5 eV too high on germanium. Barriers for holes were 0.7 eV too high on average, and Al₂O₃'s and HfO₂'s on silicon 0.9 to 2.3 eV too high. Nine of the alloy channels weren't compared, SiGe among them. The channel's gap, which the barrier for electrons subtracts, is unchecked, as are the density, the permittivity and the bonds.", "properties": {}}, "caveats": ["The potential feels no long-range field, and it sets where the ions near the interface end up, and so the interface's dipole. Melting eight pairs again in r²SCAN moved their mean barriers by up to 0.7 eV, and the standard errors leave that out.", "A stack has a gap if r²SCAN gives it over 0.3 eV at its one k-point. The others are averaged in, and the mean is unsound if they are the majority.", "By our own rule, a cell is partly crystallised if its cations' strongest Bragg peak is over half a perfect crystal's. Glassy ones have 0.15 to 0.4 of it, and some lie between.", "The hybrid's gaps of these glasses can miss those of real films by about 2 eV either way. Silica's is 9.9 eV against a measured 8.9 (Afanas'ev and Stesmans, 2000)."], "against_photoemission": "This very pair wasn't compared. In the check's Al₂O₃ on Si, the insulator's conduction edge over the channel's valence edge is 1.37 eV below the median of 4 series of measurements (whose values span 0.6 eV), and the barrier for holes is 1.87 eV above the median of 6 series of measurements (whose values span 1.0 eV). In the check's Al₂Hf₂O₇ on Si, the insulator's conduction edge over the channel's valence edge is 0.76 eV below one group's measured value, and the barrier for holes is 1.77 eV above one group's measured value. In the check's AlLaO₃ on Si, the insulator's conduction edge over the channel's valence edge is within 0.1 eV of one group's measured value, and the barrier for holes is 0.36 eV above what follows from that group's gap of the insulator. In the check's Si₀.₆Hf₀.₄O₂ on Si, the insulator's conduction edge over the channel's valence edge is 0.28 eV above one group's measured value, and the barrier for holes is 1.22 eV above one group's measured value. In the check's SiO₂ on Si, the insulator's conduction edge over the channel's valence edge is 0.11 eV below the median of 3 series of measurements (whose values span 0.2 eV), and the barrier for holes is 1.13 eV above the median of 5 series of measurements (whose values span 0.5 eV). This design may miss by another amount.", "percent_of_stacks_with_a_gap": 80.0, "channel_gap_ev": 1.117, "values": {"electron_barrier_ev": 2.239, "hole_barrier_ev": 5.199, "insulator_gap_ev": 8.555, "density_g_cm3": 2.375, "optical_permittivity": 2.264}, "standard_errors_of_sampling": {"electron_barrier_ev": 0.292, "hole_barrier_ev": 0.294, "insulator_gap_ev": 0.087, "density_g_cm3": 0.045, "optical_permittivity": 0.028}, "standard_deviation_between_stacks_ev": 0.915, "with_the_glass_edges_from": {"r2scan": {"electron_barrier_ev": 1.134, "hole_barrier_ev": 2.727}, "hse06": {"electron_barrier_ev": 1.371, "hole_barrier_ev": 3.595}, "dielectric_dependent_pbe0_at_rest": {"electron_barrier_ev": 2.362, "hole_barrier_ev": 5.3}}, "partly_crystallised_but_counted_with_the_rest": {"stacks": "0 of 10", "cells_of_the_glass": "0 of 6"}, "definitions": "The barrier for holes is the channel's valence edge less the insulator's, and that for electrons is the insulator's conduction edge less the channel's. By our own rule, the glass's valence edge passes over one filled level for every 20 anions, which in oxides usually puts it 0.2 to 0.7 eV under the highest, and with nitrogen can put it further. Its conduction edge passes over up to as many empty levels that are spread over fewer than ten atoms.", "run_times": ["r²SCAN and HSE06 on the channel's crystal in our DFT code (8 atoms): 26 s on 16 vCPUs (Intel Xeon).", "melt, quench and vibrations of the glass with PET-MAD, 6 runs (121 atoms): 1,973 to 2,787 s each on 4 vCPUs (AMD EPYC).", "r²SCAN relaxation of the glass in our DFT code, 6 runs (121 atoms): 88 to 274 s each on 16 vCPUs (AMD EPYC).", "levels of the glass in our DFT code, once with HSE06 and twice with dielectric-dependent PBE0, 6 runs (121 atoms): 221 to 248 s each on 16 vCPUs (AMD EPYC).", "melt and quench of the insulator on the channel with PET-MAD, 10 runs (236 atoms): 491 to 3,204 s each on 16 vCPUs (AMD EPYC, Intel Xeon).", "r²SCAN relaxation of the stack in our DFT code, 10 runs (236 atoms): 77 to 493 s each on 16 vCPUs (AMD EPYC, Intel Xeon)."]}